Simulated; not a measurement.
{"formula": "Ge3SiO8", "space_group": "P3_221", "property": "point defect", "of": {"defect": "interstitial O"}, "method": {"name": "r²SCAN supercell at one k-point, searched from several starting structures in PBEsol, corrected for its size, and set against HSE06's band edges, with the energies of the states that are stable or nearly so from a larger supercell of 144 atoms", "program": "VASP 6.6.1, with our DFT code for the band edges and the permittivity, and pydefect 0.10.1 for the correction", "known_error": "This sort of defect wasn't checked systematically, but donors' levels deeper than 0.1 eV were 0.4 eV from measured ones on average, and anion vacancies' 0.6 eV; formation energies were 0.5 eV off for Schottky and Frenkel pairs, nearly all in halides, and a like calculation of neutral oxygen vacancies was 0.8 eV off; those tests had no larger supercell."}, "notes": ["Charges from +2 to −2 were calculated, in a supercell of 72 atoms whose images lie 9.9 Å apart. There, at one mean-value k-point, away from Γ, VASP relaxed 76 defect structures with PBEsol, and then, with r²SCAN, the best at each charge that the defect held. A relaxation stops, often at its first step in the second functional, once it is predicted to gain under 4 meV more in the first or 8 meV in the second, and that gain is counted. One that runs out of steps may have up to 50 meV left. The size correction (after Kumagai and Oba) uses a static permittivity of 5.5 to 5.7 by axis.", "The remaining notes are on the crystal's structure and ground state.", "The gap in r²SCAN is typically 20 to 30% too narrow, by our tests."], "caution": "Some of these results are doubtful; see the notes after them.", "structure": {"cell": {"a": 9.944, "c": 5.6}, "sites": [["Ge", "3a", 0.2703, 0, "2/3"], ["Ge", "6c", 0.2274, 0.73, 0.0142], ["Si", "3a", 0.7774, 0, "2/3"], ["O", "6c", 0.0523, 0.7101, 0.109], ["O", "6c", 0.0579, 0.1987, 0.0944], ["O", "6c", 0.1476, 0.4494, 0.4339], ["O", "6c", 0.1943, 0.5485, 0.9233]], "relaxed_in": "r²SCAN", "starting_structure": "an ordered model of a disordered alloy, made by putting other elements into a structure from the Materials Project or the Crystallography Open Database and relaxing it with the learned potential PET-OMat"}, "values": {"host_band_gap_eV": 5.85, "stable_charges": [2, 1, 0, -1, -2], "transition_levels": [{"charges": "+2/+1", "above_valence_band_eV": 1.48, "below_conduction_band_eV": 4.38}, {"charges": "+1/0", "above_valence_band_eV": 1.66, "below_conduction_band_eV": 4.19}, {"charges": "0/-1", "above_valence_band_eV": 3.36, "below_conduction_band_eV": 2.5}, {"charges": "-1/-2", "above_valence_band_eV": 4.31, "below_conduction_band_eV": 1.54}], "formation_energy_with_fermi_level_at_valence_band_top_eV": {"+2": 0.0, "+1": 1.48, "0": 3.14, "-1": 6.49, "-2": 10.8}, "formation_energy_with_fermi_level_in_mid_gap_eV": 3.14, "growth_for_these_energies": {"favours_the_defect": "most", "chemical_potentials_from_elements_at_0_K_eV": {"O": -1.1}, "in_equilibrium_with": ["the phases into which the crystal would decompose, in its place", "O₂ gas at 1000 K and 1 bar"]}, "opposite_growth": {"chemical_potentials_from_elements_at_0_K_eV": {"O": -2.73}, "in_equilibrium_with": ["the phases into which the crystal would decompose, in its place", "elemental Ge", "solid GeO₂ from the Materials Project"], "adds_to_formation_energy_eV": 1.63}, "unpaired_electrons": {"+2": 2, "+1": 1, "0": 0, "-1": 1, "-2": 0}, "capture_of_a_carrier": {"charge_before": -1, "captures": "hole", "zero_phonon_line_eV": 3.36, "relaxation_energy_eV": 2.1, "mean_phonon_energy_meV": null, "huang_rhys_factor": null, "classical_barrier_to_nonradiative_capture_eV": null, "emission_peak_if_radiative_eV": 1.26, "emission_width_at_300_K_eV": 0.82}}, "ground_state": {"method": "r²SCAN", "program": "our DFT code", "energy_above_hull_meV_per_atom": 51, "magnetic_order": "none"}, "notes_on_the_results": {"notes": ["Aligned by the mean electrostatic potential, HSE06's valence-band top lies 0.86 eV below r²SCAN's, and its conduction-band bottom 0.37 eV above r²SCAN's, whose gap is 4.63 eV with the supercell's settings. Unless it is said below, a deep level stays put while those edges move, so its depth changes by that edge's shift.", "With r²SCAN, VASP also relaxed the states that are stable or nearly so in a larger supercell, of 144 atoms whose images lie 11.4 Å apart, and corrected them likewise. That changed their energies by +0.14 eV at +2, +0.06 eV at +1, −0.02 eV at 0, +0.03 eV at −1 and +0.37 eV at −2. The results include those changes, while the structures, the relaxation that follows a capture and any other state's energy are the first cell's. Counting from the valence-band top, the first cell alone gave (+2/+1) at 1.56 eV; (+1/0) at 1.73 eV; (0/−1) at 3.31 eV; (−1/−2) at 3.97 eV. A still larger cell might move (−1/−2) by up to as much again, either way.", "At a charge of −2, it has 2 Ge at 1.78 to 1.85 Å, and one O atom has moved 1.3 Å away from it. At a charge of −1, with one unpaired electron and 88% of the atoms' spin on two O, it has 2 Ge at 1.85 to 1.90 Å and 1 O at 2.12 Å, and one O atom has moved 1.2 Å away from it. At a charge of 0, it has 1 O at 1.48 Å and 1 Si at 1.67 Å, and one O atom has moved 0.8 Å away from it. At a charge of +1, with one unpaired electron and 90% of the atoms' spin on two O, it has 1 O at 1.34 Å, and one Ge atom has moved 1.0 Å away from it. At a charge of +2, with two unpaired electrons and 92% of the atoms' spin on two O, it has 1 O at 1.23 Å, and one Ge atom has moved 1.3 Å away from it.", "These energies put the crystal 51 meV per atom above its competing phases of other formulas, so it is taken as level with them, which narrows the chemical potentials' range or fixes them. From its element at 0 K, whatever else that would form, it costs 1.10 eV less.", "At a charge of −1 the defect can capture a hole from the valence-band top, which frees 3.36 eV. The atoms then rearrange, by 21.9 amu^½ Å in mass-weighted distance, and give 2.10 eV to phonons, so the emission peaks at 1.26 eV. Of that relaxation, 0.29 eV is the correction for the cell's size, mostly for the ions' polarisation beyond it. The motion and its forces are only those within the cell. An atom moves by 1.5 Å or more, so that distance is too long if a like site lies nearer. By the forces that set off that motion, the phonons' mean energy is 30 meV, and so the Huang–Rhys factor is 70. That makes the band 0.59 eV wide at half its height in the cold, and 0.82 eV at 300 K. The two states' parabolas cross 0.19 eV up, which is the classical barrier to capture without light. Any error in HSE06's gap passes into these energies. One pair of parabolas doesn't describe so long a move, so the phonons' energy, the Huang–Rhys factor and the barrier can't be trusted. The hole is taken from its band's edge, though by this method it first traps itself in this crystal, by 0.81 eV, which would lower the zero-phonon line by as much. In our tests in GaN, this method's emission peaks were 0.15 to 0.9 eV too low.", "O₂ is taken as no richer than at 1000 K and 1 bar, and all else is at 0 K. With the Fermi level less than 0.45 eV below the conduction-band bottom its energy is below zero, so it would form until it had pushed the Fermi level back. No growth is in equilibrium with so unstable a crystal. Its own atoms' chemical potentials are on average 0.05 eV higher than those that are used, and one element's may be many times that, which would shift the formation energies, but not the levels.", "The charge +1 is stable by only 0.09 eV, which is within this method's error, so it may not be stable at all. Each charge's spin was chosen at a k-point that splits degenerate levels, and in PBEsol unless another came close there, so a higher one may be the true one. Only its likeliest places were calculated, so a lower one may have been missed. Only the nearest neighbours are listed, so longer bonds may be left out. HSE06 often makes so wide a gap too narrow, by a few tenths of an eV or, in the widest, by over 2 eV, so levels may lie further from one edge or both than is given, and one just inside the true gap may be missed. The edges' error also passes into the formation energies of charged states, and of those with a shallow or localised carrier."]}, "run_times": {"this_property": ["Our DFT code, r²SCAN single point (36 atoms, 36 k-points): 34 s on 4 vCPUs (Intel Xeon 6975P-C).", "Our DFT code, HSE06 single point with band energies (36 atoms, 16 k-points, bands at 2 k-points): 92 s on 16 vCPUs (AMD EPYC).", "Our DFT code, r²SCAN single point with band energies (36 atoms, 36 k-points, bands at 4 k-points): 26 s on 4 vCPUs (AMD EPYC).", "Our DFT code, r²SCAN DFPT Γ-point phonons, permittivity and Born charges with their ground state (36 atoms, 36 k-points, further k-points of its own for the field's response): 3.3 min on 16 vCPUs (AMD EPYC).", "pydefect, finite-size charge corrections, 63 runs: 2 to 4 s each on 4 vCPUs, summing to 2.5 min.", "Its runs, timed or not, include those on the perfect crystal, and any on an element, but not those behind its hull of competing phases."]}}